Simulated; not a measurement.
{"formula": "Ca2GeSe3", "space_group": "Immm", "property": "band gap", "method": {"name": "HSE06, without phonons or spin–orbit coupling, but for the values that name the coupling", "program": "dft", "known_error": "In our tests on 150 semiconductors to which it gave 1 to 4 eV, HSE06 missed the measured gap by 0.3 eV on average, and was up to about 1 eV too narrow in ionic ones."}, "notes": ["HSE06's band edges were sought on its k-mesh, at points where the ground state's bands lie at or near their edges, and where its own levels pointed to a narrower gap. So a place that symmetry doesn't fix is usually taken from those bands, and is only rough.", "Coordinates of k are in the reciprocal axes of the conventional cell."], "structure": {"cell": {"a": 4.121, "b": 5.812, "c": 12.395}, "sites": [["Ca", "4i", 0, 0, 0.3336], ["Ge", "2a", 0, 0, 0], ["Se", "2d", 0.5, 0, 0.5], ["Se", "4j", 0.5, 0, 0.1613]], "relaxed_in": "r²SCAN+rVV10", "starting_structure": "a calculated one from the Alexandria database"}, "values": {"band_gap_eV": 1.91, "gap_type": "indirect", "valence_top_at": "near k = (0.11, 0.5, 0.5)", "conduction_bottom_at": "zone-boundary point k = (0.5, 0.5, 0)", "least_direct_gap_eV": 1.99, "least_direct_gap_at": "zone-boundary point k = (0.5, 0.5, 0)", "band_gap_with_spin_orbit_eV": 1.89}, "ground_state": {"method": "r²SCAN+rVV10", "program": "dft", "energy_above_hull_meV_per_atom": 68, "band_gap_eV": 1.56, "magnetic_order": "none"}, "notes_on_the_results": {"notes": ["The gap with spin–orbit coupling is HSE06's, less the 0.02 eV that the coupling takes from the gap in r²SCAN on this structure."]}, "run_times": {"this_property": ["HSE06 single point with band energies (6 atoms, 72 k-points, bands at 7 k-points): 11 s on 16 vCPUs (AMD EPYC).", "r²SCAN single point, 2 runs (6 atoms): 5 s (64 k-points) and 12 s (243 k-points) on 4 vCPUs (AMD EPYC).", "r²SCAN single point with band energies, 4 runs (6 atoms, 64 k-points): from 9 s (bands at 51 k-points) to 14 s (bands at 64 k-points) on 4 vCPUs (AMD EPYC), summing to 45 s.", "r²SCAN+SOC single point with band energies (6 atoms, 64 k-points, with a search for the band edges over many further k-points): 10 s on 16 vCPUs (AMD EPYC).", "Together these used 9.7 vCPU-minutes.", "Of these, the runs added for a study of the band edges with spin–orbit coupling (methods run: r²SCAN, r²SCAN+SOC) used 6.8 vCPU-minutes.", "A calculation may also rest on runs that weren't added for it."]}}